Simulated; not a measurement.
{"property": "capture of carriers at a defect's level", "host": "α-quartz SiO₂", "formula": "SiO2", "space_group": "P3_221", "defect": "S on a site of O next to Zr on a site of Si", "symbol": "S_O–Zr_Si", "level": "(+1/0)", "series": ["Capture at the levels of S_O–Zr_Si in α-quartz SiO₂", "Capture at the (+1/0) level of S_O in α-quartz SiO₂, alone and with a neighbouring defect", "Capture at the (+1/0) level of Zr_Si in α-quartz SiO₂, alone and with a neighbouring defect"], "method": "Every value is calculated by DFT, and not measured, in our plane-wave PAW DFT code. Each is under its method's name: the screened hybrid HSE06; DD-r²SCAN, which is r²SCAN with a share of 1/ε∞ = 0.417 of unscreened exact exchange; the middle-range hybrid HISS; or plain r²SCAN, whose gap is too narrow. The cell has 144 sites, on r²SCAN's lattice, with one mean-value k-point and smooth cutoffs centred on 510 eV (HSE06 and HISS) and 540 eV (DD-r²SCAN and r²SCAN). Each charge's start came from a search of many sites, shapes and spins in r²SCAN and HSE06, on an earlier build. HSE06 relaxed those starts. To find two states that a downhill path joins, one charge's structure is then given the other charge and relaxed. Each method relaxed both states at those spins, and followed each along the line through the minima, with closed shells kept unpolarised. Lower electronic states were searched for at both minima's structures, and not at the other points. The points take a looser SCF tolerance than the default, which moved a test's energy by under 0.2 meV. Where the carrier leaves its orbital on the defect, the difference of the two curves is extended as a straight line. Levels have Kumagai and Oba's correction (Phys. Rev. B 89, 195205), and count from that method's own band edges. The ions beyond the cell are added, as a second vibration that a point charge displaces, to the relaxation energies, Huang–Rhys factors, light, barriers and cross-sections. Cross-sections follow Alkauskas, Yan and Van de Walle (Phys. Rev. B 90, 075202), on each method's anharmonic curves. All take HSE06's electron–phonon coupling with the bands within 26 meV of the edge, uncorrected for the cell's charge, and a point charge's Sommerfeld factor at HSE06's harmonic mean mass. That analysis is by our own code. There is no spin–orbit coupling, dispersion term, vibrational entropy or narrowing of the gap by vibrations.", "lab_check": {"result": "This kind missed most of the marks that were set before it was compared with measurements. Only its levels passed. The figures are HSE06's, mostly for Si, Ge and GaN, and no gate oxide or silicon nitride was checked.", "levels": "Passed in HSE06 and DD-r²SCAN, and missed in the other two. 55 of 57 were found, and missed by 0.13 eV on average (10% of the gap), and by up to 0.67. DD-r²SCAN's missed by 0.13, HISS's by 0.18 and r²SCAN's by 0.28. Differences within a host missed by 0.14 eV, which is 90% of their mean size, though those over 0.2 eV had the right sign in 93% of pairs. The only three in oxides (Ga₂O₃ and ZnO) were all about 0.4 eV too shallow (34 to 71% of their depth). HSE06's gaps of GaN and AlN are 8% too narrow, and the other hybrids' 5 to 16% too wide. Oxides' gaps may be further off.", "relaxation_energies": "Missed. 20 were too large by 0.17 eV on average (53% of the measured mean), as an offset and not a factor, and the other hybrids' were larger still. In GaN about 0.07 eV of that comes from how the measured ones are defined. Changes within a host were good to 28%, and those over 0.1 eV had the right sign in 96% of pairs. Ten phonon energies were 37% too low, largely as they leave out the ions beyond the cell.", "light": "Missed. All 16 energies were too low, by 0.45 eV on average (17%; DD-r²SCAN's missed by 12% and HISS's by 11%) and by up to 1.3 in ZnO, though changes over 0.2 eV within a host all had the right sign. Ten widths in GaN were within 11% on average, but their order was unreliable.", "cross_sections": "Missed badly. 30 of 44 got a value. The 16 that release under three times their relaxation energy were off by a median factor of 10, and by up to 10⁵. The other 14 were off by a median factor of about 6,000, and by up to 10¹⁰ or more, nearly all too low, as were all 7 at attractive centres.", "barriers": "Missed. The cross-sections' own had a value for only 11, which missed by 0.02 eV on average, or as much as their size. Of the 16 classical barriers on the curves, 8 were under 0.1 eV, and the rest were 0.12 to 2.3 eV. So a high barrier or a small cross-section here doesn't show that the real capture is slow."}, "known_error": "A random sample, of 69 levels of 25 defects, was repeated in HSE06 in a cell about twice as large, at one k-point. In gaps over 2 eV the levels moved by 0.3% of the gap on average, the relaxation energies by 1.5% of their mean and the barriers by 5% of theirs. In narrower gaps those were 1.3%, 7% and 27%, the last mostly in a few cases. Cross-sections typically moved under twofold, but at worst by over 10⁵ (in Ge). By the later, fuller set of those repeats, about one in nine distances between the minima, and one in seven Huang–Rhys factors, moved by 10% or more. Searching 26 crossings in all coordinates changed their barriers by about 20% of their mean, and lowered 5 by over 0.1 eV. In a small cell, VASP's HSE06 repeated 172 sums of the two relaxation energies to 0.3% of their mean in the wider gaps, and to 0.5% in the narrower. In one more it ended in another electronic state, and was 55% higher. A barrier that rests on an extended curve is rough. Searching 61 defects again, with three times the random moves, found a lower state at 7 of their 183 stable charges (4%).", "definitions": "Q is the mass-weighted distance along the straight line from the higher charge's minimum (x = 0) to the lower's (x = 1). A charge's relaxation energy is its energy at the other's structure above its own minimum. Its phonon energy is from the cell's curvature along Q about that minimum, and its Huang–Rhys factor counts the phonons in its relaxation. A barrier on the curves is the least classical energy at which the two states meet, with the carrier at its band's edge. Tunnelling or a crossing off the line can make a real activation energy far lower, and a repulsive centre's field adds to it. Marcus's is (released − λ)²/4λ, for the mean relaxation energy λ, where the two are within twofold. A capture is inverted if it releases more than the final charge's relaxation energy. Light's energies are vertical ones, between the level and that band's edge. They're given where they lie in the gap and both charges keep the carrier on the defect, and don't show that it glows. A width is at half height, for a Gaussian. It takes one vibration along the line for all those in the cell, and so is narrower than they would give wherever soft and stiff ones both take part. A cross-section is for direct capture by many phonons alone, into one final structure, and is the coefficient over √(3kT/m), with the density-of-states mass. It leaves out capture through excited or hydrogen-like states, other vibrations, Auger capture and light, so a real one can be far larger. The carrier is taken to be in its band, though many oxides trap holes by themselves. A host's atom between the sites, with an empty site beside it, has sometimes just swung aside by about 1 Å, with its bonds whole. A small v is a vacancy.", "notes_with_values_in_HSE06_unless_they_name_another_method": ["Some of these results are doubtful; see the notes after them."], "band_gap_eV": {"HSE06": 7.82, "DD-r²SCAN": 10.58, "HISS": 8.97, "r²SCAN": 6.61}, "level_above_valence_band_eV": {"HSE06": 2.23, "DD-r²SCAN": 3.98, "HISS": 2.98, "r²SCAN": 1.42}, "distance_between_the_minima_u½Å": {"HSE06": 9.16, "DD-r²SCAN": 9.69, "HISS": 9.42, "r²SCAN": 8.4}, "longest_move_of_an_atom_Å": {"HSE06": 0.79, "DD-r²SCAN": 0.83, "HISS": 0.81, "r²SCAN": 0.72}, "part_of_each_relaxation_energy_from_ions_beyond_the_cell_eV": 0.33, "states": [{"charge": 1, "net_spin_μB": 1, "structure_in_HSE06": "One Zr lies between the sites, with 5 O at 1.90 to 2.58 Å and 1 S at 2.75 Å. One S lies 0.47 Å from a 2-fold site of O, with 1 Si at 2.13 Å and 1 Zr at 2.75 Å. A 4-fold site of Si is empty, 1.26 Å from the Zr and 1.51 Å from the S. Those two atoms are 2.75 Å apart.", "relaxation_energy_eV": {"HSE06": 1.49, "DD-r²SCAN": 1.68, "HISS": 1.66, "r²SCAN": 1.35}, "phonon_energy_meV": {"HSE06": 20, "DD-r²SCAN": 21, "HISS": 21, "r²SCAN": 20}, "Huang_Rhys_factor": {"HSE06": 60.0, "DD-r²SCAN": 66.0, "HISS": 65.0, "r²SCAN": 53.0}}, {"charge": 0, "net_spin_μB": 0, "structure_in_HSE06": "One Zr lies 0.45 Å from a 4-fold site of Si, with 3 O at 1.92 Å and 1 S at 2.39 Å. One S lies 0.61 Å from a 2-fold site of O, with 1 Si at 2.05 Å and 1 Zr at 2.39 Å. Those two atoms are 2.39 Å apart.", "relaxation_energy_eV": {"HSE06": 1.51, "DD-r²SCAN": 1.58, "HISS": 1.56, "r²SCAN": 1.42}, "phonon_energy_meV": {"HSE06": 18, "DD-r²SCAN": 18, "HISS": 18, "r²SCAN": 18}, "Huang_Rhys_factor": {"HSE06": 68.0, "DD-r²SCAN": 72.0, "HISS": 70.0, "r²SCAN": 63.0}}], "electron_capture": {"reaction": "S_O–Zr_Si(+1) + e⁻ → S_O–Zr_Si(0)", "centre": "attractive", "energy_released_eV": {"HSE06": 5.59, "DD-r²SCAN": 6.6, "HISS": 5.99, "r²SCAN": 5.18}, "barrier_on_the_curves_eV": {"HSE06": "over 2.5", "DD-r²SCAN": "over 2.5", "HISS": "over 2.5", "r²SCAN": "over 2.5"}, "Marcus's_barrier_eV": {"HSE06": "over 2.5", "DD-r²SCAN": "over 2.5", "HISS": "over 2.5", "r²SCAN": "over 2.5"}, "emitted_light_eV": {"HSE06": 4.08, "DD-r²SCAN": 5.02, "HISS": 4.43, "r²SCAN": 3.76}, "its_width_at_0_K_eV": {"HSE06": 0.52, "DD-r²SCAN": 0.52, "HISS": 0.52, "r²SCAN": 0.52}, "absorbed_light_that_frees_the_carrier_eV": {"HSE06": 7.09, "DD-r²SCAN": 8.29, "HISS": 7.65, "r²SCAN": 6.53}, "doubts_on_the_cross_section": "In HSE06 the capture releases over three times its relaxation energy, where one vibration gives far too little, and other routes usually take over. An attractive centre often captures much faster through its hydrogen-like states.", "direct_multiphonon_cross_section_at_300_K_cm²": {"HSE06": "under 1e-24", "DD-r²SCAN": "under 1e-24", "HISS": "under 1e-24", "r²SCAN": "under 1e-24"}, "in_HSE06": {"coupling_eV_per_u½Å": 0.008, "coupling_taken_at": "S_O–Zr_Si(0)", "Sommerfeld_factor_at_300_K": 25.0}}, "hole_capture": {"reaction": "S_O–Zr_Si(0) + h⁺ → S_O–Zr_Si(+1)", "centre": "neutral", "energy_released_eV": {"HSE06": 2.23, "DD-r²SCAN": 3.98, "HISS": 2.98, "r²SCAN": 1.42}, "barrier_on_the_curves_eV": {"r²SCAN": 0.0}, "Marcus's_barrier_eV": {"HSE06": 0.09, "DD-r²SCAN": 0.84, "HISS": 0.29, "r²SCAN": 0.0}, "emitted_light_eV": {"HSE06": 0.74, "DD-r²SCAN": 2.29, "HISS": 1.33, "r²SCAN": 0.07}, "its_width_at_0_K_eV": {"HSE06": 0.51, "DD-r²SCAN": 0.52, "HISS": 0.52}, "absorbed_light_that_frees_the_carrier_eV": {"HSE06": 3.74, "DD-r²SCAN": 5.56, "HISS": 4.54, "r²SCAN": 2.84}, "doubts_on_the_cross_section": "With the coupling at S_O–Zr_Si(0) instead, HSE06 gives 4.3e-19 cm².", "direct_multiphonon_cross_section_at_300_K_cm²": {"HSE06": 4.9e-17, "DD-r²SCAN": "under 1e-24", "HISS": 1.5e-19, "r²SCAN": 1.6e-15}, "in_HSE06": {"coupling_eV_per_u½Å": 0.0023, "coupling_taken_at": "S_O–Zr_Si(+1)", "Sommerfeld_factor_at_300_K": 1.0, "coefficient_at_300_K_cm³_per_s": 2.8e-10, "cross_section_cm²": {"150 K": 5.1e-17, "450 K": 5.6e-17}, "its_activation_energy_near_300_K_eV": 0.0}}, "agreement_between_methods": {"the_level_lies": {"in the gap's lower half": "HSE06, DD-r²SCAN, HISS and r²SCAN"}, "the_lower_barrier_on_the_curves_is": {"the hole's": "HSE06, DD-r²SCAN, HISS and r²SCAN"}, "the_electron's_capture_is": {"inverted": "HSE06, DD-r²SCAN, HISS and r²SCAN"}, "the_hole's_capture_is": {"inverted": "HSE06, DD-r²SCAN, HISS and r²SCAN"}, "range_of_λ_among_the_hybrids_as_percent_of_its_mean": 8}, "atoms_in_HSE06": {"orbital_that_takes_the_carrier": "By Löwdin's projections at x = 0.43 and one k-point, which can make like atoms differ, it has 83% on S1 (mostly p), and 0% on the half of the atoms that is furthest from the defect.", "bonds_and_near_distances_that_change_most_Å_from_+1_to_0": ["O5–Zr1 2.577 → 3.652", "O4–Zr1 2.324 → 3.049", "Zr1–S1 2.746 → 2.390", "Si1–S1 2.133 → 2.052", "Si2–O4 1.692 → 1.636", "Si3–O5 1.666 → 1.613"], "columns": "atom | place at x = 0, in Å from the defect's middle | move to x = 1, in Å | moments at x = 0 and 1, in μB | Bader charges likewise", "nearest_atoms": ["Zr1 | -1.02 0.32 -0.79 | 0.60 -0.26 0.44 | 0.01 0.00 | 2.67 2.58", "S1 | 1.05 -0.25 0.92 | 0.25 -0.04 0.35 | 0.81 0.00 | -0.68 -1.28", "O1 | 0.65 0.69 -1.71 | 0.12 -0.04 -0.04 | 0.03 0.00 | -1.47 -1.49", "O2 | -1.37 1.37 0.75 | 0.03 0.07 -0.15 | 0.01 0.00 | -1.47 -1.50", "O3 | -1.37 -1.56 -0.84 | -0.05 0.05 -0.03 | 0.00 0.00 | -1.47 -1.49", "Si1 | 1.49 -2.19 1.68 | 0.02 -0.08 0.05 | 0.04 0.00 | 3.24 3.24", "O4 | -1.86 1.79 -2.38 | -0.09 -0.09 -0.04 | 0.00 0.00 | -1.65 -1.68", "O5 | -3.57 0.58 -1.10 | -0.36 -0.01 -0.14 | 0.00 0.00 | -1.67 -1.68", "Si2 | -0.98 2.30 -3.73 | -0.08 -0.06 0.05 | 0.00 0.00 | 3.34 3.34", "Si3 | -4.75 -0.07 -0.13 | -0.15 -0.02 -0.01 | 0.00 0.00 | 3.35 3.35"]}, "curves_in_HSE06": {"columns": "x | Q in u½Å | the cell's energy in eV above its own minimum, of S_O–Zr_Si(+1) | of S_O–Zr_Si(0). Brackets mark a point that the curve leaves out, as one charge's electrons are changing their state there or before it, and a dash one that wasn't obtained.", "points": ["-0.58 | -5.32 | 2.650 | 5.252", "-0.46 | -4.19 | 1.443 | 3.744", "-0.33 | -2.98 | 0.634 | 2.614", "-0.22 | -1.99 | 0.249 | 1.962", "0.00 | 0.00 | 0.000 | 1.181", "0.14 | 1.31 | 0.068 | 0.900", "0.29 | 2.62 | 0.219 | 0.705", "0.43 | 3.93 | 0.393 | 0.537", "0.57 | 5.23 | 0.559 | 0.367", "0.71 | 6.54 | 0.720 | 0.197", "0.86 | 7.85 | 0.904 | 0.058", "1.00 | 9.16 | 1.162 | 0.000", "1.23 | 11.27 | 1.861 | 0.211", "1.38 | 12.63 | 2.563 | 0.624", "1.55 | 14.20 | (3.619) | 1.412", "1.73 | 15.82 | (4.881) | 2.603"]}, "host_crystal": {"primitive_cell_Å": ["4.9192 0.0000 0.0000", "-2.4596 4.2602 0.0000", "0.0000 0.0000 5.4160"], "supercell_matrix": [[-2, 1, 0], [-2, -3, 0], [2, 1, 2]], "nearest_image_Å": 13, "means_over_directions_in_r²SCAN": {"optical_permittivity": 2.4, "static_permittivity": 4.5, "mean_longitudinal_optical_phonon_meV": 124}, "masses_of_one_band_and_valley_in_HSE06": {"electron": {"density_of_states": 0.49, "harmonic_mean": 0.49}, "hole": {"density_of_states": 4.2, "harmonic_mean": 3.0}}}, "notes_on_the_results": {"notes_with_values_in_HSE06_unless_they_name_another_method": ["In S_O–Zr_Si(+1), Zr has left its site.", "In HSE06, DD-r²SCAN, HISS and r²SCAN an atom moves by over 0.6 Å, so one straight vibration describes the change only roughly.", "A level that involves a strongly relaxed state can depend on the cell. "]}, "run_times": ["HSE06 relaxation and search for lower electronic states in our DFT code, 3 runs (144 atoms): 21 to 28 s each on one H100.", "HSE06 in our DFT code: both charges' relaxations, the points of both curves, and the searches for lower electronic states (144 atoms): 155 s on one H100.", "HSE06 relaxation of the perfect supercell, and band edges in the primitive cell, in our DFT code (144 atoms): 15 s on one H200.", "HSE06 electron–phonon couplings with the band edges in our DFT code (144 atoms): 104 s on one H100.", "DD-r²SCAN in our DFT code: both charges' relaxations, the points of both curves, and the searches for lower electronic states (144 atoms): 252 s on one H100.", "DD-r²SCAN relaxation of the perfect supercell, and band edges in the primitive cell, in our DFT code (144 atoms): 14 s on one H200.", "HISS in our DFT code: both charges' relaxations, the points of both curves, and the searches for lower electronic states (144 atoms): 252 s on one H100.", "HISS relaxation of the perfect supercell, and band edges in the primitive cell, in our DFT code (144 atoms): 24 s on one H200.", "r²SCAN in our DFT code: both charges' relaxations, the points of both curves, and the searches for lower electronic states (144 atoms): 625 s on 32 vCPUs (Intel Xeon 6975P-C).", "r²SCAN relaxation of the perfect supercell, and band edges in the primitive cell, in our DFT code (144 atoms): 10 s on 32 vCPUs (AMD EPYC)."]}